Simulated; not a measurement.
{"formula": "Ba4SrU3O12", "space_group": "C2", "property": "effective masses", "method": {"name": "r²SCAN+U without spin–orbit coupling or phonons, as the bare bands' conductivity masses, averaged over each edge's carriers at 300 K", "program": "The DFT code and BoltzTraP2 26.3.1"}, "notes": ["A carrier's mass is the harmonic mean over directions.", "The distance to the next band is the least at one k-point, among the states within 0.1 eV of the edge.", "A density-of-states mass is that of one band with both spins which would hold as many carriers.", "The moments are held in their order, which a real crystal may have lost at 300 K. Another order, even of nearly the same energy, can halve or double a heavy mass.", "Values are capped at 50 mₑ. A heavier mass is only rough, and the interpolation's noise can make it far too light.", "These masses can depend strongly on the U, and with the same U two codes differed by a quarter in one of our tests. Real carriers in such a crystal may hop as small polarons, which are left out.", "In reality an actinide's 5f bands are much changed by spin–orbit coupling and by correlation, which are left out, so the figures for any edge that is made of them are only a rough guide.", "Coordinates of k are in the reciprocal axes of the conventional cell.", "The remaining notes are on the crystal's structure and ground state.", "The ground state's moments on uranium are the spins alone, without the orbital moments that spin–orbit coupling brings. The real moments on uranium, and their order, may be quite different, or they may vanish.", "In our tests on UO₂, CeO₂ and CeF₃, the gap in r²SCAN+U was about 1 to 3 eV too narrow (against the measured gaps in Chen and Kaltsoyannis, J. Phys. Chem. C 126, 11426, 2022; Lukens et al., Chemical Science, 2023; and Itoh et al., Journal of Luminescence, 2009).", "With spin–orbit coupling a gap in r²SCAN+U is usually too narrow, so it needn't be nearer the real one than the gap without.", "r²SCAN+U can choose the wrong magnetic order, or give one to a crystal that really has none.", "With a U, an order of the f orbitals can distort a crystal far more than it really does."], "caution": "Some of these results are doubtful; see the notes after them.", "structure": {"cell": {"a": 8.794, "b": 12.624, "c": 7.665, "beta": 124.94}, "sites": [["Ba", "2a", 0, 0, 0], ["Ba", "2a", 0, 0.4988, 0], ["Ba", "4c", 0.2463, 0.2377, 0.4882], ["Sr", "2b", 0, 0.4958, 0.5], ["U", "2b", 0, 0.9995, 0.5], ["U", "4c", 0.249, 0.7501, 0.9998], ["O", "2a", 0, 0.2105, 0], ["O", "2a", 0, 0.7895, 0], ["O", "4c", 0.0896, 0.3618, 0.7701], ["O", "4c", 0.0935, 0.638, 0.7662], ["O", "4c", 0.1717, 0.1311, 0.7554], ["O", "4c", 0.1739, 0.8697, 0.7569], ["O", "4c", 0.1932, 0.0145, 0.4217]], "relaxed_in": "r²SCAN+U (U = 1 eV on uranium)", "starting_structure": "a calculated one from the Alexandria database"}, "values": {"electron_mass_mₑ": 3.1, "electron_masses_by_direction_mₑ": {"at 2° from a": 1.3, "along b": 7.5, "at 2° from the normal to the ab plane": 12}, "electron_density_of_states_mass_mₑ": 2.5, "effective_density_of_conduction_states_at_300_K_per_cm3": 1e+20, "conduction_bottom_at": "zone-boundary point k = (0, 1, 0.5)", "distance_to_the_next_conduction_band_of_its_spin_eV": 0.18, "distance_to_the_conduction_bottom_of_the_other_spin_eV": 0.42, "hole_mass_mₑ": "over 50", "hole_masses_by_direction_mₑ": {"along [101]": 48, "along b": "over 50", "at 9° from [10−1]": "over 50"}, "hole_density_of_states_mass_mₑ": 10, "effective_density_of_valence_states_at_300_K_per_cm3": 8.4e+20, "valence_top_at": "zone-boundary point k = (0, 0, 0.5)", "distance_to_the_next_valence_band_of_its_spin_eV": 0.33, "distance_to_the_valence_top_of_the_other_spin_eV": 2.6}, "ground_state": {"method": "r²SCAN+U", "program": "dft", "energy_above_hull_meV_per_atom": 0, "magnetic_order": "ferromagnetic", "kind_of_order_is_decided_in_this_method": false}, "notes_on_the_results": {"notes": ["Holes, whose edge lies at the zone-boundary point k = (0, 0, 0.5): 47.9 mₑ along [101], 76 along b and 220 at 9° from [10−1], with a harmonic mean of 78. Their density-of-states mass, that of one band with both spins which would hold as many carriers as all their valleys do, is 10.4 mₑ. At the edge's own wavevector, the next band of its spin lies 0.41 eV lower. Among the states within 0.1 eV of the edge, that vertical distance falls to about 0.33 eV. The other spin's edge lies about 2.60 eV lower.", "The gap of these bands, 0.83 eV, is well under HSE06's, 1.93, so their edges may be other states than the real ones, or have other shapes.", "The remaining notes are on the crystal's structure and ground state.", "The crystal's relaxation began in space group Im-3m with 20 atoms in the primitive cell, and didn't keep that symmetry.", "The magnetic order is undecided, since the lowest states are too close to rank with confidence.", "The gap depends on the order: in r²SCAN+U and on the same k-points, another state, with opposed spins and no net moment, has a gap that is 0.24 eV wider."], "on_the_method": {"known_error": "We have no test on magnets or on bands as narrow as its electrons' and holes', whose masses depend strongly on the functional and the U, and whose real carriers often hop as small polarons."}}, "run_times": {"this_property": ["r²SCAN+U single point with band energies, 5 runs (20 atoms, 105 k-points, spin-polarised): from 2.6 min (bands at 54 k-points) to 5.2 min (bands at 320 k-points) on 16 vCPUs, summing to 20 min.", "BoltzTraP2, band interpolation and Boltzmann transport (20 atoms, 9 bands, 567 irreducible k-points): 5 s on 4 vCPUs (AMD EPYC).", "Together these used 5.3 vCPU-hours."]}}